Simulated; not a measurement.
{"formula": "Zr6Fe2Ga", "space_group": "Immm", "property": "Bader charges", "method": {"name": "r²SCAN, with Bader's analysis of the density", "program": "our DFT code", "known_error": "In our tests on over 100 crystals, our DFT code's and VASP's mean charges of an element differed by 0.01 e in the median, and by about 0.3 e at most, in perchlorates, where our DFT code's match a calculation with all the electrons."}, "notes": ["Sites are numbered by element in the order of the structure's list, and are given only where an element's atoms differ by 0.05 e or more.", "A Bader charge is not an oxidation state: in a salt it's usually smaller, and in an alloy it also counts how the atoms share the space.", "Our own script averages the atoms' charges, and gives any maximum of the density on a bond between two like atoms of a non-metal or metalloid to those atoms.", "Electrons between the atoms, as in an electride, count as an atom's unless the density has a maximum there.", "The remaining notes are on the crystal's structure and ground state.", "r²SCAN puts the magnetic metals Cr, Fe and Co too low in energy beside many of their compounds, so one that has been made can seem unstable, most of all where that element is among its competing phases.", "r²SCAN can give a metal moments that are too large, or that the real one lacks, and can choose the wrong order."], "caution": "The crystal's structure or ground state is in some doubt; see the notes after the results.", "values": {"mean_charges_e": {"Zr": 0.88, "Fe": -1.85, "Ga": -1.57}, "charges_of_unlike_sites_e": {"Zr1": 0.72, "Zr2": 0.87, "Zr3": 1.04, "Fe1": -1.82, "Fe2": -1.88, "Ga1": -1.67, "Ga2": -1.47}, "mean_basin_volumes_Å3": {"Zr": 18.7, "Fe": 20.7, "Ga": 25.5}}, "structure": {"cell": {"a": 8.405, "b": 8.648, "c": 9.863}, "sites": [["Zr", "8l", 0, 0.3036, 0.2351], ["Zr", "8m", 0.19, 0, 0.1683], ["Zr", "8n", 0.2931, 0.3092, 0], ["Fe", "4g", 0, 0.1682, 0], ["Fe", "4i", 0, 0, 0.3789], ["Ga", "2b", 0, 0.5, 0.5], ["Ga", "2d", 0.5, 0, 0.5]], "relaxed_in": "r²SCAN", "starting_structure": "a calculated one from the Alexandria database"}, "ground_state": {"method": "r²SCAN", "program": "our DFT code", "energy_above_hull_meV_per_atom": 146, "magnetic_order": "ferrimagnetic", "kind_of_order_is_decided_in_this_method": false}, "notes_on_the_results": {"notes": ["The remaining notes are on the crystal's structure and ground state.", "The magnetic order is undecided, since the lowest states are too close to rank with confidence."]}, "run_times": {"this_property": ["Our DFT code, r²SCAN single point with Bader charges (18 atoms, 256 k-points, spin-polarised): 2.7 min on 16 vCPUs (Intel Xeon)."]}}